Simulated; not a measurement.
{"series": "AlN with 4 Ca on cation sites and 4 Ti on cation sites, in a cell of 48 formula units, as a film", "what_changes": "the strain", "about": "These values are gathered from the members' own records, and the series may have further members that aren't given here. A pair of members is compared in the methods that have both. The methods disagree on it if two put it in opposite orders, each by more than any stated margin, and it's otherwise too close to tell if one is within that margin. Signs are counted likewise. A percentage is null where the mean size is within the margin. Agreement between methods doesn't show that they're right.", "quantities": [{"quantity": "the wurtzite phase's gap, in eV", "methods_and_checks": ["DFT, from structures that the learned potential PET-MAD proposed. Each semilocal functional has its own relaxations, and any other method is a single point on those of r²SCAN+rVV10. A film is a bulk cell, strained from its own composition's stress-free wurtzite phase. The gap counts a defect's level. The nearest checks against measurements follow. The HSE06 gap, against AlScN, AlBN, AlYN and ZnMgO films: 12% off on 13 values (mark 10%); the changes are 39% off; 7 of 8 go the right way. This missed our marks."], "members": [{"member": "-3%", "r²SCAN+rVV10": 1.96, "r²SCAN": 1.97, "PBEsol": 1.69, "LDA": 1.67, "HSE06": 2.91}, {"member": "-2%", "r²SCAN+rVV10": 1.98, "r²SCAN": 1.98, "PBEsol": 1.71, "LDA": 1.7, "HSE06": 2.93}, {"member": "-1%", "r²SCAN+rVV10": 1.99, "r²SCAN": 1.99, "PBEsol": 1.72, "LDA": 1.71, "HSE06": 2.95}, {"member": "0%", "r²SCAN+rVV10": 1.99, "r²SCAN": 1.99, "PBEsol": 1.73, "LDA": 1.71, "HSE06": 2.96}, {"member": "1%", "r²SCAN+rVV10": 1.98, "r²SCAN": 1.98, "PBEsol": 1.72, "LDA": 1.7, "HSE06": 2.96}, {"member": "2%", "r²SCAN+rVV10": 1.97, "r²SCAN": 1.97, "PBEsol": 1.72, "LDA": 1.69, "HSE06": 2.95}, {"member": "3%", "r²SCAN+rVV10": 1.96, "r²SCAN": 1.96, "PBEsol": 1.71, "LDA": 1.68, "HSE06": 2.94}], "agreement": {"margin": 0.03, "all methods": {"on_each_member's_sign": {"agree": 7, "disagree": 0}, "on_each_pair's_order": {"agree": 0, "disagree": 0, "too_close_to_tell": 21}}, "r²SCAN against r²SCAN+rVV10": {"on_each_member's_sign": {"agree": 7, "disagree": 0}, "on_each_pair's_order": {"agree": 0, "disagree": 0, "too_close_to_tell": 21}, "mean_difference": 0.00143, "mean_absolute_difference_as_percent_of_the_mean_size": 0.1, "mean_absolute_difference_in_changes_between_members_as_percent_of_their_mean_size": null}, "PBEsol against r²SCAN+rVV10": {"on_each_member's_sign": {"agree": 7, "disagree": 0}, "on_each_pair's_order": {"agree": 0, "disagree": 0, "too_close_to_tell": 21}, "mean_difference": -0.261, "mean_absolute_difference_as_percent_of_the_mean_size": 13.2, "mean_absolute_difference_in_changes_between_members_as_percent_of_their_mean_size": null}, "LDA against r²SCAN+rVV10": {"on_each_member's_sign": {"agree": 7, "disagree": 0}, "on_each_pair's_order": {"agree": 0, "disagree": 0, "too_close_to_tell": 21}, "mean_difference": -0.281, "mean_absolute_difference_as_percent_of_the_mean_size": 14.2, "mean_absolute_difference_in_changes_between_members_as_percent_of_their_mean_size": null}, "HSE06 against r²SCAN+rVV10": {"on_each_member's_sign": {"agree": 7, "disagree": 0}, "on_each_pair's_order": {"agree": 0, "disagree": 0, "too_close_to_tell": 21}, "mean_difference": 0.967, "mean_absolute_difference_as_percent_of_the_mean_size": 49.0, "mean_absolute_difference_in_changes_between_members_as_percent_of_their_mean_size": null}}}, {"quantity": "the barrier to uniform reversal by the layered hexagonal structure, in meV per formula unit", "methods_and_checks": ["DFT, from structures that the learned potential PET-MAD proposed. Each semilocal functional has its own relaxations, and any other method is a single point on those of r²SCAN+rVV10. A film is a bulk cell, strained from its own composition's stress-free wurtzite phase. A barrier is its top over the starting state, so it leaves out the larger climb from any lower structure on the way. Barriers have no measured values. The nearest checks against measurements follow, for r²SCAN+rVV10. The steepest slope of a uniform reversal's energy against its polarisation, in stress-free cells, against alloy films' coercive fields: 4.0 times as large on 9 values (mark 50%). This missed our marks. In clamped AlScN it's 6 times. Films switch by nuclei and moving walls. That slope's relative changes, against those of coercive fields: the changes are 39% off; 12 of 14 go the right way. This met our marks."], "members": [{"member": "-3%", "r²SCAN+rVV10": 613.7, "r²SCAN": 612.2, "PBEsol": 566.7, "LDA": 580.0, "HSE06": 607.0}, {"member": "-2%", "r²SCAN+rVV10": 525.8, "r²SCAN": 528.4, "PBEsol": 477.6, "LDA": 486.5, "HSE06": 520.4}, {"member": "-1%", "r²SCAN+rVV10": 442.8, "r²SCAN": 447.6, "PBEsol": 396.2, "LDA": 401.2, "HSE06": 438.9}, {"member": "0%", "r²SCAN+rVV10": 366.8, "r²SCAN": 373.2, "PBEsol": 322.0, "LDA": 323.7, "HSE06": 364.1}, {"member": "1%", "r²SCAN+rVV10": 297.0, "r²SCAN": 304.7, "PBEsol": 254.5, "LDA": 253.2, "HSE06": 295.3}, {"member": "2%", "r²SCAN+rVV10": 232.7, "r²SCAN": 241.3, "PBEsol": 192.8, "LDA": 189.1, "HSE06": 232.0}, {"member": "3%", "r²SCAN+rVV10": 173.3, "r²SCAN": 182.5, "PBEsol": 136.4, "LDA": 130.7, "HSE06": 173.3}], "agreement": {"margin": 2.0, "all methods": {"on_each_member's_sign": {"agree": 7, "disagree": 0}, "on_each_pair's_order": {"agree": 21, "disagree": 0}}, "r²SCAN against r²SCAN+rVV10": {"on_each_member's_sign": {"agree": 7, "disagree": 0}, "on_each_pair's_order": {"agree": 21, "disagree": 0}, "mean_difference": 5.4, "mean_absolute_difference_as_percent_of_the_mean_size": 1.5, "mean_absolute_difference_in_changes_between_members_as_percent_of_their_mean_size": 2.3}, "PBEsol against r²SCAN+rVV10": {"on_each_member's_sign": {"agree": 7, "disagree": 0}, "on_each_pair's_order": {"agree": 21, "disagree": 0}, "mean_difference": -43.7, "mean_absolute_difference_as_percent_of_the_mean_size": 11.5, "mean_absolute_difference_in_changes_between_members_as_percent_of_their_mean_size": 2.5}, "LDA against r²SCAN+rVV10": {"on_each_member's_sign": {"agree": 7, "disagree": 0}, "on_each_pair's_order": {"agree": 21, "disagree": 0}, "mean_difference": -41.1, "mean_absolute_difference_as_percent_of_the_mean_size": 10.8, "mean_absolute_difference_in_changes_between_members_as_percent_of_their_mean_size": 2.0}, "HSE06 against r²SCAN+rVV10": {"on_each_member's_sign": {"agree": 7, "disagree": 0}, "on_each_pair's_order": {"agree": 21, "disagree": 0}, "mean_difference": -3.01, "mean_absolute_difference_as_percent_of_the_mean_size": 0.8, "mean_absolute_difference_in_changes_between_members_as_percent_of_their_mean_size": 1.5}}}, {"quantity": "the barrier on the lowest free path found, in meV per formula unit", "methods_and_checks": ["DFT, from structures that the learned potential PET-MAD proposed. Each semilocal functional has its own relaxations, and any other method is a single point on those of r²SCAN+rVV10. A film is a bulk cell, strained from its own composition's stress-free wurtzite phase. A barrier is its top over the starting state, so it leaves out the larger climb from any lower structure on the way. On a free path the rows of atoms needn't reverse in step, so its barrier depends on the cell's size. The main method is r²SCAN+rVV10. The other methods have only the saddle that is highest in the main one. Barriers have no measured values. The nearest checks against measurements follow, for r²SCAN+rVV10. The steepest slope of a uniform reversal's energy against its polarisation, in stress-free cells, against alloy films' coercive fields: 4.0 times as large on 9 values (mark 50%). This missed our marks. In clamped AlScN it's 6 times. Films switch by nuclei and moving walls. That slope's relative changes, against those of coercive fields: the changes are 39% off; 12 of 14 go the right way. This met our marks."], "members": [{"member": "-3%", "r²SCAN+rVV10": 89.8, "r²SCAN": 85.0, "PBEsol": 86.6, "LDA": 90.7, "HSE06": 84.4}, {"member": "-2%", "r²SCAN+rVV10": 89.2, "r²SCAN": 84.7, "PBEsol": 85.9, "LDA": 89.9, "HSE06": 84.1}, {"member": "-1%", "r²SCAN+rVV10": 85.6, "r²SCAN": 81.6, "PBEsol": 82.7, "LDA": 86.6, "HSE06": 82.3}, {"member": "0%", "r²SCAN+rVV10": 82.1, "r²SCAN": 78.7, "PBEsol": 78.5, "LDA": 81.7, "HSE06": 78.5}, {"member": "1%", "r²SCAN+rVV10": 69.8, "r²SCAN": 66.8, "PBEsol": 66.8, "LDA": 69.4, "HSE06": 66.6}, {"member": "2%", "r²SCAN+rVV10": 65.4, "r²SCAN": 62.9, "PBEsol": 62.4, "LDA": 64.6, "HSE06": 62.7}, {"member": "3%", "r²SCAN+rVV10": 60.8, "r²SCAN": 58.7, "PBEsol": 57.5, "LDA": 59.3, "HSE06": 58.6}], "agreement": {"margin": 2.0, "all methods": {"on_each_member's_sign": {"agree": 7, "disagree": 0}, "on_each_pair's_order": {"agree": 19, "disagree": 0, "too_close_to_tell": 2}}, "r²SCAN against r²SCAN+rVV10": {"on_each_member's_sign": {"agree": 7, "disagree": 0}, "on_each_pair's_order": {"agree": 20, "disagree": 0, "too_close_to_tell": 1}, "mean_difference": -3.47, "mean_absolute_difference_as_percent_of_the_mean_size": 4.5, "mean_absolute_difference_in_changes_between_members_as_percent_of_their_mean_size": 8.7}, "PBEsol against r²SCAN+rVV10": {"on_each_member's_sign": {"agree": 7, "disagree": 0}, "on_each_pair's_order": {"agree": 20, "disagree": 0, "too_close_to_tell": 1}, "mean_difference": -3.19, "mean_absolute_difference_as_percent_of_the_mean_size": 4.1, "mean_absolute_difference_in_changes_between_members_as_percent_of_their_mean_size": 2.0}, "LDA against r²SCAN+rVV10": {"on_each_member's_sign": {"agree": 7, "disagree": 0}, "on_each_pair's_order": {"agree": 20, "disagree": 0, "too_close_to_tell": 1}, "mean_difference": -0.0714, "mean_absolute_difference_as_percent_of_the_mean_size": 1.1, "mean_absolute_difference_in_changes_between_members_as_percent_of_their_mean_size": 8.0}, "HSE06 against r²SCAN+rVV10": {"on_each_member's_sign": {"agree": 7, "disagree": 0}, "on_each_pair's_order": {"agree": 19, "disagree": 0, "too_close_to_tell": 2}, "mean_difference": -3.64, "mean_absolute_difference_as_percent_of_the_mean_size": 4.7, "mean_absolute_difference_in_changes_between_members_as_percent_of_their_mean_size": 9.8}}}, {"quantity": "the polarisation that reverses by the layered hexagonal structure, in μC/cm²", "methods_and_checks": ["DFT, from structures that the learned potential PET-MAD proposed. Each semilocal functional has its own relaxations, and any other method is a single point on those of r²SCAN+rVV10. A film is a bulk cell, strained from its own composition's stress-free wurtzite phase. The nearest checks against measurements follow, for r²SCAN+rVV10. The polarisation, against the remanent one of AlScN, AlBN, AlYN, AlGdN, GaScN and ZnMgO films: 7% off on 15 values (mark 10%); the changes are 37% off; 6 of 6 go the right way. This met our marks."], "members": [{"member": "-3%", "r²SCAN+rVV10": 141.8, "r²SCAN": 141.4, "PBEsol": 141.1, "LDA": 143.4}, {"member": "-2%", "r²SCAN+rVV10": 136.8, "r²SCAN": 136.5, "PBEsol": 136.0, "LDA": 138.1}, {"member": "-1%", "r²SCAN+rVV10": 131.8, "r²SCAN": 131.6, "PBEsol": 130.8, "LDA": 132.7}, {"member": "0%", "r²SCAN+rVV10": 126.8, "r²SCAN": 126.7, "PBEsol": 125.6, "LDA": 127.3}, {"member": "1%", "r²SCAN+rVV10": 121.8, "r²SCAN": 121.8, "PBEsol": 120.3, "LDA": 121.9}, {"member": "2%", "r²SCAN+rVV10": 116.7, "r²SCAN": 116.8, "PBEsol": 114.9, "LDA": 116.1}, {"member": "3%", "r²SCAN+rVV10": 111.3, "r²SCAN": 111.7, "PBEsol": 109.1, "LDA": 109.8}], "agreement": {"margin": 0.3, "all methods": {"on_each_member's_sign": {"agree": 7, "disagree": 0}, "on_each_pair's_order": {"agree": 21, "disagree": 0}}, "r²SCAN against r²SCAN+rVV10": {"on_each_member's_sign": {"agree": 7, "disagree": 0}, "on_each_pair's_order": {"agree": 21, "disagree": 0}, "mean_difference": -0.0714, "mean_absolute_difference_as_percent_of_the_mean_size": 0.2, "mean_absolute_difference_in_changes_between_members_as_percent_of_their_mean_size": 2.4}, "PBEsol against r²SCAN+rVV10": {"on_each_member's_sign": {"agree": 7, "disagree": 0}, "on_each_pair's_order": {"agree": 21, "disagree": 0}, "mean_difference": -1.31, "mean_absolute_difference_as_percent_of_the_mean_size": 1.0, "mean_absolute_difference_in_changes_between_members_as_percent_of_their_mean_size": 4.9}, "LDA against r²SCAN+rVV10": {"on_each_member's_sign": {"agree": 7, "disagree": 0}, "on_each_pair's_order": {"agree": 21, "disagree": 0}, "mean_difference": 0.329, "mean_absolute_difference_as_percent_of_the_mean_size": 0.7, "mean_absolute_difference_in_changes_between_members_as_percent_of_their_mean_size": 9.8}}}]}